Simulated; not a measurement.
{"formula": "Y3Co3Zn", "space_group": "Cmcm", "property": "relaxed structure and formation energy", "method": {"name": "r²SCAN", "program": "dft", "known_error": "On magnetic metals in our tests, it missed measured formation enthalpies by 0.08 eV per atom and volumes by 2% on average. Its competing phases and elements may have used any of our builds. Put on one zero, their energies agreed within 0.13 meV per atom in nine of ten, but about one magnetic run in fifty ended in another state."}, "notes": ["A learned potential took the relaxation's first steps, and DFT finished it. No distortion of lower symmetry was looked for, except any that an order of spins or orbitals brings, so the crystal may be unstable against one.", "The hull is built from a list of measured and predicted phases of these elements, in the same method. Most of those were relaxed by a learned potential and then loosely by DFT, which in a few left the potential's cell as it was.", "In our tests the cohesive energies of 22 transition metals missed by 0.4 eV per atom on average, and a compound carries its elements' errors in proportion.", "The states at the Fermi level are averaged over about 0.1 eV.", "A label such as Y1 counts that element's sites, in the structure's order.", "The formation energy is relative to hcp Y (ferromagnetic in r²SCAN, unlike the real metal; the moments lower that metal by about 40 meV per Y atom), ferromagnetic fcc Co (lower in r²SCAN than its usual form) and hcp Zn.", "Our list of phases has no other structure of this formula, so none was compared.", "r²SCAN puts the magnetic metals Cr, Fe and Co too low in energy beside many of their compounds, so one that has been made can seem unstable, most of all where that element is among its competing phases. In our tests, the formation energies of CoSb, Co₂P, Zr₂Co, HfCo₂, FeGe, FeSi and Cr₃Si lay about 0.1 to 0.2 eV per atom above measured ones, but those of Pt's alloys with Cr or Fe (CrPt₃, FePt, FePt₃ and Fe₃Pt) lay about as far below.", "r²SCAN can give a metal moments that are too large, or that the real one lacks, and can choose the wrong order."], "structure": {"cell": {"a": 4.338, "b": 9.97, "c": 12.381}, "sites": [["Y", "4c", 0, -0.0128, 0.25], ["Y", "8f", 0, 0.2773, 0.1058], ["Co", "4c", 0, 0.6772, 0.25], ["Co", "8f", 0, 0.4317, 0.5861], ["Zn", "4a", 0, 0, 0]], "relaxed_in": "r²SCAN", "before_relaxation": {"source": "a calculated one from the Alexandria database", "space_group": "Cmcm", "cell": {"a": 4.136, "b": 9.903, "c": 12.939}, "sites": [["Y", "4c", 0, 0.0072, 0.25], ["Y", "8f", 0, 0.2972, 0.1022], ["Co", "4c", 0, 0.7059, 0.25], ["Co", "8f", 0, 0.4121, 0.5975], ["Zn", "4a", 0, 0, 0]]}}, "values": {"formation_energy_eV_per_atom": -0.165, "energy_above_hull_meV_per_atom": 37, "cohesive_energy_eV_per_atom": 4.17, "band_gap_eV": 0.0, "states_at_fermi_level_per_eV_per_atom": 0.56, "unenhanced_sommerfeld_coefficient_mJ_per_K2_per_mol_of_atoms": 1.31, "density_g_per_cm3": 6.31, "volume_Å3_per_atom": 19.12, "magnetic_order": "antiferromagnetic", "kind_of_order_is_decided_in_this_method": true, "net_moment_μB_per_formula_unit": 0.0, "dimensions_of_bonding": 3, "is_polar": false, "nearest_neighbours_Å": {"Co–Co": 2.3, "Co–Zn": 2.51, "Y–Co": 2.83}, "neighbours": {"Y1": "7 Co (2 at 2.88, 4 at 3.08 and 1 at 3.09 Å), 2 Zn at 3.10 Å and 6 Y (2 at 3.40 and 4 at 3.50 Å)", "Y2": "6 Co at 2.83 to 3.02 Å, 3 Zn (1 at 3.06 and 2 at 3.37 Å) and 6 Y at 3.40 to 3.57 Å", "Co1": "2 Co at 2.30 Å (124° apart) and 7 Y (2 at 2.88, 4 at 2.98 and 1 at 3.09 Å)", "Co2": "2 Co at 2.30 and 2.53 Å, 2 Zn at 2.51 Å and 6 Y at 2.83 to 3.08 Å", "Zn": "4 Co at 2.51 Å and 8 Y (2 at 3.06, 2 at 3.10 and 4 at 3.37 Å) [icosahedron]"}, "lowest_mixture_of_other_formulas": [{"formula": "Y4CoZn3", "space_group": "P4/mmm", "share_of_atoms": 0.381, "formation_energy_eV_per_atom": -0.322, "structure_is_from": "Alexandria"}, {"formula": "Y3Co8", "space_group": "Im-3m", "share_of_atoms": 0.314, "formation_energy_eV_per_atom": -0.14, "structure_is_by_analogy": true}, {"formula": "YCo", "space_group": "R-3m", "share_of_atoms": 0.305, "formation_energy_eV_per_atom": -0.116, "structure_is_from": "the Materials Project"}], "energy_above_that_mixture_meV_per_atom": 37}, "run_times": {"relaxation_and_ground_state": ["The learned potential PET-OMat, first guess at the structure, which DFT may not use (14 atoms): 8 s on 4 vCPUs (AMD EPYC).", "r²SCAN single point, 2 runs (14 atoms): 19 s (160 k-points, light settings) and 32 s (40 k-points, spin-polarised) on 4 vCPUs (AMD EPYC).", "r²SCAN single point, 23 runs (spin-polarised): from 15 s to 52 s (both of those: 14 atoms, 160 k-points, light settings) on 16 vCPUs (AMD EPYC), summing to 12 min.", "r²SCAN relaxation, 2 runs (spin-polarised): 34 s (28 atoms, 84 k-points, 5 steps) and 56 s (14 atoms, 180 k-points, 9 steps) on 16 vCPUs (AMD EPYC).", "r²SCAN single point with band energies (28 atoms, 216 k-points, bands at 102 k-points, spin-polarised): 2.2 min on 16 vCPUs (AMD EPYC).", "Together these used 4.2 vCPU-hours."]}}